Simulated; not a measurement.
{"formula": "Ta4RhPt3", "space_group": "C2/m", "property": "relaxed structure and formation energy", "method": {"name": "r²SCAN", "program": "dft", "known_error": "On alloys and other crystals with few anions or none in our tests, it missed measured formation enthalpies by 0.05 eV per atom and volumes by 1.5% on average. Its competing phases and elements may have used any of our builds. Put on one zero, their energies agreed within 0.13 meV per atom in nine of ten, but about one magnetic run in fifty ended in another state."}, "notes": ["A learned potential took the relaxation's first steps, and DFT finished it. No distortion of lower symmetry was looked for, except any that an order of spins or orbitals brings, so the crystal may be unstable against one.", "The values with spin–orbit coupling rest on a further run, with no atom moved. All the others leave it out.", "The hull is built from a list of measured and predicted phases of these elements, in the same method. Most of those were relaxed by a learned potential and then loosely by DFT, which in a few left the potential's cell as it was.", "In our tests the cohesive energies of 22 transition metals missed by 0.4 eV per atom on average, and a compound carries its elements' errors in proportion.", "The states at the Fermi level are averaged over about 0.1 eV.", "A label such as Ta1 counts that element's sites, in the structure's order.", "The formation energy is relative to bcc Ta, fcc Rh and fcc Pt.", "Our list of phases has no other structure of this formula, so none was compared."], "structure": {"cell": {"a": 9.021, "b": 3.974, "c": 7.944, "beta": 116.14}, "sites": [["Ta", "4i", 0.2483, 0, 0.3727], ["Ta", "4i", 0.2519, 0, 0.8772], ["Rh", "2a", 0, 0, 0], ["Pt", "2c", 0, 0, 0.5], ["Pt", "4i", 0.5004, 0, 0.2502]], "relaxed_in": "r²SCAN", "before_relaxation": {"source": "a guess, made by putting other elements into another crystal's structure, and relaxing or resizing it with learned potentials", "space_group": "C2/m", "cell": {"a": 9.029, "b": 3.972, "c": 7.965, "beta": 116.2}, "sites": [["Ta", "4i", 0.2476, 0, 0.3727], ["Ta", "4i", 0.2529, 0, 0.8775], ["Rh", "2a", 0, 0, 0], ["Pt", "2c", 0, 0, 0.5], ["Pt", "4i", 0.4991, 0, 0.2501]]}}, "values": {"formation_energy_eV_per_atom": -0.664, "energy_above_hull_meV_per_atom": 0, "cohesive_energy_eV_per_atom": 7.45, "band_gap_eV": 0.0, "states_at_fermi_level_per_eV_per_atom": 0.56, "unenhanced_sommerfeld_coefficient_mJ_per_K2_per_mol_of_atoms": 1.33, "density_g_per_cm3": 18.34, "volume_Å3_per_atom": 15.98, "magnetic_order": "none", "formation_energy_with_spin_orbit_eV_per_atom": -0.663, "band_gap_with_spin_orbit_eV": 0.0, "states_at_fermi_level_with_spin_orbit_per_eV_per_atom": 0.56, "dimensions_of_bonding": 3, "is_polar": false, "nearest_neighbours_Å": {"Ta–Ta": 2.79, "Pt–Pt": 2.81, "Rh–Pt": 2.81}, "neighbours": {"Ta1": "4 Ta (2 at 2.81 and 2 at 2.83 Å), 1 Rh at 2.82 Å and 7 Pt at 2.82 to 2.85 Å [cuboctahedron]", "Ta2": "4 Ta (2 at 2.79 and 2 at 2.81 Å), 5 Pt (1 at 2.82, 1 at 2.83 and 3 at 2.85 Å) and 3 Rh (2 at 2.83 and 1 at 2.84 Å) [cuboctahedron]", "Rh": "4 Pt at 2.81 Å and 8 Ta (2 at 2.82, 4 at 2.83 and 2 at 2.84 Å) [cuboctahedron]", "Pt1": "4 Pt at 2.81 Å and 8 Ta (2 at 2.83 and 6 at 2.85 Å) [cuboctahedron]", "Pt2": "2 Rh at 2.81 Å, 2 Pt at 2.81 Å and 8 Ta at 2.82 to 2.85 Å [cuboctahedron]"}, "shortest_distances_of_other_pairs_Å": {"Rh–Rh": 3.97}, "lowest_mixture_of_other_formulas": [{"formula": "Ta6RhPt5", "space_group": "Immm", "share_of_atoms": 0.75, "formation_energy_eV_per_atom": -0.673, "structure_is_by_analogy": true}, {"formula": "Ta2RhPt", "space_group": "P4/mmm", "share_of_atoms": 0.25, "formation_energy_eV_per_atom": -0.628, "structure_is_from": "Alexandria"}], "energy_above_that_mixture_meV_per_atom": -2}, "notes_on_the_results": {"notes": ["The relaxed crystal is itself among the listed phases, one built by analogy with a form of Nb₄RhPt₃.", "No lower state came from starting with parallel or opposed spins."]}, "run_times": {"relaxation_and_ground_state": ["The learned potential PET-MAD, first guess at the structure, which DFT may not use (8 atoms): 11 s on 4 vCPUs (Intel Xeon).", "r²SCAN single point, 9 runs (8 atoms): from 11 s (81 k-points, spin-polarised) to 30 s (288 k-points, spin-polarised, light settings) on 4 vCPUs (AMD EPYC), summing to 2.9 min.", "r²SCAN single point, 3 runs: from 9 s (8 atoms, 800 k-points) to 20 s (16 atoms, 160 k-points, spin-polarised, light settings) on 16 vCPUs (AMD EPYC), summing to 45 s.", "r²SCAN relaxation, 2 runs (8 atoms, 4 steps): 10 s (288 k-points) and 17 s (800 k-points) on 16 vCPUs (AMD EPYC).", "r²SCAN single point with band energies (8 atoms, 400 k-points, bands at 482 k-points): 12 s on 16 vCPUs (AMD EPYC).", "r²SCAN single point with density of states (8 atoms, 189 k-points, 1,512-point k-mesh for the density of states): 13 s on 16 vCPUs (AMD EPYC).", "r²SCAN+SOC single point with density of states (8 atoms, 189 k-points, 1,512-point k-mesh for the density of states): 40 s on 16 vCPUs (AMD EPYC).", "Together these used 49 vCPU-minutes."]}}